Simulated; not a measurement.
{"formula": "ZrNiGa", "space_group": "P-62m", "property": "Raman spectrum", "method": {"name": "harmonic modes at Γ, from force constants by perturbation theory in r²SCAN", "program": "The DFT code, with our own scripts for the modes and their symmetries", "known_error": "In our tests on 8 metals, half of 23 measured Raman lines were met within 2.1%, but three were 13 to 15% off."}, "notes": ["The lines' areas aren't calculated.", "The k-points can move a metal's low modes far: in our tests a denser mesh raised one by half in one metal, and made a large imaginary one real in another."], "caution": "Some of these results are doubtful; see the notes after them.", "structure": {"cell": {"a": 6.851, "c": 3.441}, "sites": [["Zr", "3f", 0.4032, 0, 0], ["Ni", "1a", 0, 0, 0], ["Ni", "2d", "1/3", "2/3", 0.5], ["Ga", "3g", 0.7415, 0, 0.5]], "relaxed_in": "r²SCAN", "starting_structure": "a calculated one from the Materials Project"}, "values": {"lines_allowed_by_symmetry": 10, "strongest_line_cm-1": null, "strongest_line_percent_of_area": null, "strongest_line_efficiency_1e-9_per_cm_per_sr": null, "total_efficiency_1e-9_per_cm_per_sr": null, "lines": [{"frequency_cm-1": 126, "symmetry": "A1′", "kinetic_energy_and_motion": "Zr 64%, Ga 36%"}, {"frequency_cm-1": 138, "symmetry": "E″", "kinetic_energy_and_motion": "Zr 85%"}, {"frequency_cm-1": 140, "symmetry": "E′", "kinetic_energy_and_motion": "Ga 39%, Zr 33%, Ni 27%"}, {"frequency_cm-1": 159, "symmetry": "E′", "kinetic_energy_and_motion": "Zr 49%, Ga 34%, Ni 17%"}, {"frequency_cm-1": 170, "symmetry": "E″", "kinetic_energy_and_motion": "Ga 85%"}, {"frequency_cm-1": 185, "symmetry": "E′", "kinetic_energy_and_motion": "Ni 78%, Zr 20%"}, {"frequency_cm-1": 204, "symmetry": "E′", "kinetic_energy_and_motion": "Ni 61%, Zr 34%"}, {"frequency_cm-1": 219, "symmetry": "E′", "kinetic_energy_and_motion": "Ni 45%, Ga 40%, Zr 15%"}, {"frequency_cm-1": 221, "symmetry": "A1′", "kinetic_energy_and_motion": "Ga 64%, Zr 36%"}, {"frequency_cm-1": 232, "symmetry": "E′", "kinetic_energy_and_motion": "Ga 48%, Ni 45%"}], "optical_modes_by_where_symmetry_allows_them": {"Raman": "2A1′ + 2E″", "infrared": "3A2″", "Raman and infrared": "6E′", "neither Raman nor infrared": "A1″ + 2A2′"}}, "ground_state": {"method": "r²SCAN", "program": "dft", "energy_above_hull_meV_per_atom": 0, "magnetic_order": "none"}, "notes_on_the_results": {"notes": ["In r²SCAN the crystal has no gap, so any laser would be in resonance.", "Its harmonic spectrum, by frozen waves, has a mode of 49i cm⁻¹ at A, so the crystal may distort at 0 K, and all of this is for the undistorted structure."]}, "run_times": {"this_property": ["r²SCAN DFPT Γ-point phonons with their ground state (9 atoms, 896 k-points): 23 min on 16 vCPUs (AMD EPYC)."]}}